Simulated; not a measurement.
{"formula": "Rb4AuHBr2", "space_group": "P2/m", "property": "Mössbauer parameters", "of": {"nucleus": "197Au"}, "method": {"name": "r²SCAN+rVV10", "program": "dft", "known_error": "Those of linear gold(I) were 11 to 38% too small, and those of square-planar gold(III) up to 1.9 mm/s off, most of all where the measured one is near zero."}, "notes": ["Spin–orbit coupling is left out, which can move the gradients at and beside Au. In our tests it moved some heavy elements' by next to nothing, and Bi's in Bi₂Se₃ by over half.", "The line was fitted to shifts from −1.47 to +2.45 mm/s, so one outside that range may be further off.", "The remaining notes are on the crystal's structure and ground state.", "In our tests on compounds of Rh, Ir, Pd, Pt or Au with oxygen or a halogen, the gap in r²SCAN+rVV10 was typically 30 to 50% narrower than HSE06's, which may itself be too wide.", "With spin–orbit coupling a gap in r²SCAN+rVV10 is usually too narrow, so it needn't be nearer the real one than the gap without."], "structure": {"cell": {"a": 8.204, "b": 4.713, "c": 8.219, "beta": 109.2}, "sites": [["Rb", "2m", 0.2331, 0, 0.7323], ["Rb", "2n", 0.2407, 0.5, 0.2613], ["Au", "1a", 0, 0, 0], ["H", "1f", 0, 0.5, 0.5], ["Br", "1e", 0.5, 0.5, 0], ["Br", "1g", 0.5, 0, 0.5]], "relaxed_in": "r²SCAN+rVV10", "starting_structure": "a calculated one from the Alexandria database"}, "values": {"sites": {"Au": {"isomer_shift_mm_per_s": null, "quadrupole_splitting_mm_per_s": 0.22, "Vzz_1e21_V_per_m2": 1.95, "asymmetry": 0.63, "Vzz_axis": "at 45° to its shortest bond (to Rb)"}}}, "ground_state": {"method": "r²SCAN+rVV10", "program": "dft", "energy_above_hull_meV_per_atom": 58, "magnetic_order": "none"}, "notes_on_the_results": {"notes": ["The parameters are for atoms at rest. Velocities are for the γ ray of 77.3 keV. The splitting has the sign of eQVzz, for the ground level's tabulated quadrupole moment Q of +547 mb (Stone, IAEA, INDC(NDS)-0833, 2021).", "At Au the isomer shift comes out as +9.11 mm/s.", "By Löwdin's projections in the DFT code, Au's d orbitals hold 9.96 electrons, and dxy + dx²−y² − (dxz + dyz)/2 − dz² is 0.00, with z along the axis of Vzz. These counts move charge from anions to cations, so they compare only between sites with like neighbours, and to about 0.03 electron. A positive imbalance makes Vzz more positive, but uneven p orbitals, which aren't counted, often outweigh it.", "The isomer shift is against a source in Pt, from the density at the nucleus by a straight line that is fitted to the measured shifts of 12 sites. It misses those by nearly a fifth of their range, so the shift isn't given as a value."]}, "run_times": {"this_property": ["r²SCAN+rVV10 single point with electric field gradients (8 atoms, 120 k-points): 26 s on 4 vCPUs (Intel Xeon).", "r²SCAN+rVV10 single point (8 atoms, 120 k-points): 34 s on 4 vCPUs (Intel Xeon).", "Together these used 4.0 vCPU-minutes."]}}